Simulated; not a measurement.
{"material": "amorphous Ti₀.₆Ba₀.₄O₁.₆ on 4H-SiC", "family": "amorphous insulators on GaN and silicon carbide", "design": {"channel": "4H-SiC", "host": "Ti", "guest": "Ba", "share": 0.4, "nitrogen": 0}, "what": "one periodic stack of amorphous Ti₀.₆Ba₀.₄O₁.₆ and 4H-SiC(0001), with two interfaces", "formula": "Ba14Ti21C120H24O68Si120", "method": "Quenched from the melt with the learned potential PET-MAD, and partly relaxed in r²SCAN with the channel's inner planes held. The barriers use this stack's line-up, HSE06 edges for the channel, and dielectric-dependent PBE0 edges for the vibrating glass. The channel is two mirrored halves, whose backs are capped with hydrogen and face each other across a gap.", "check_against_measurements": {"summary": "Barriers for holes were compared with 18 photoemission values from three groups, mostly of simple oxides on GaN. A change of insulator within one group's values was 0.63 eV off, against 1.03 eV for predicting no change, but among the metal oxides alone it was hardly better than predicting no change. Barriers for electrons failed the same check (1.6 eV off, no better than no change), and oxynitrides, the interface's own dipole and the other properties are unchecked.", "properties": {"barrier for holes": {"bar": "missed, with an error in a change of 0.63 eV, where 0.5 was allowed and predicting no change gives 1.03", "least_change_taken_as_resolved": "0.65 eV"}}, "failed": {"barrier for electrons": "an error in a change of 1.63 eV, against a bar of 0.50 and 1.60 for predicting no change"}}, "known_limit": "Against 12 measured cases on GaN and SiC, ten of this method's conduction edges were within about 0.8 eV, as often high as low. MgO's was about 3 eV too low, and that of an oxide of Al and Ti 1.5 eV too high. So a change in the barrier for electrons between insulators was no better than predicting none.", "caveats": ["By our own rule, a cell is partly crystallised if its cations' strongest Bragg peak is over half a perfect crystal's. Glassy ones have 0.15 to 0.4 of it, and some lie between.", "The hybrid's gaps of these glasses can miss those of real films by about 2 eV either way. Silica's is 9.9 eV against a measured 8.9 (Afanas'ev and Stesmans, 2000), and MgO's barriers on GaN are 2.3 eV for holes and 0.1 for electrons, against a measured 1.2 and 2.8 (Supardan and colleagues, 2019)."], "quench_ps": 13.8, "partly_crystallised": false, "strongest_bragg_peak_of_the_cations": 0.309, "barriers_ev": {"electrons": 0.707, "holes": 1.869}, "r2scan_gap_at_one_k_point_ev": 1.479, "largest_force_left_ev_angstrom": 0.455, "structure_from_learned_potential": {"lattice_angstrom": [[9.228, 5.328, 0.0], [-9.228, 5.328, 0.0], [0.0, 0.0, 46.966]], "sites_fractional": [["Si", 0.9993, 0.4955, 0.5857], ["Si", 0.1586, 0.8316, 0.5854], ["Si", 0.9932, 0.9967, 0.5815], ["Si", 0.1688, 0.3331, 0.5854], ["Si", 0.3355, 0.6676, 0.5855], ["Si", 0.3307, 0.165, 0.5753], ["Si", 0.4991, 0.5068, 0.5828], ["Si", 0.6665, 0.832, 0.5825], ["Si", 0.5025, 0.0006, 0.5841], ["Si", 0.6658, 0.3327, 0.5834], ["Si", 0.8331, 0.667, 0.5841], ["Si", 0.8292, 0.166, 0.5839], ["C", 0.167, 0.6682, 0.5724], ["C", 0.3314, 0.9969, 0.5713], ["C", 0.1637, 0.1646, 0.5696], ["C", 0.3306, 0.5008, 0.5701], ["C", 0.4992, 0.8337, 0.5704], ["C", 0.4983, 0.335, 0.5706], ["C", 0.6679, 0.6668, 0.5692], ["C", 0.8299, 0.0008, 0.5695], ["C", 0.6646, 0.1673, 0.5695], ["C", 0.8322, 0.4988, 0.571], ["C", 0.9981, 0.8327, 0.5693], ["C", 0.0001, 0.3299, 0.571], ["Si", 0.1665, 0.6666, 0.5311], ["Si", 0.3327, 0.9981, 0.5296], ["Si", 0.1654, 0.1666, 0.529], ["Si", 0.3322, 0.5009, 0.5302], ["Si", 0.4998, 0.8331, 0.5302], ["Si", 0.5006, 0.3345, 0.5292], ["Si", 0.6671, 0.667, 0.5297], ["Si", 0.8323, 0.0001, 0.5296], ["Si", 0.6671, 0.1669, 0.5298], ["Si", 0.8335, 0.4997, 0.5305], ["Si", 0.9993, 0.8324, 0.5297], ["Si", 0.0002, 0.3331, 0.5307], ["C", 0.1667, 0.5, 0.5166], ["C", 0.3333, 0.8333, 0.5166], ["C", 0.1667, 1.0, 0.5166], ["C", 0.3333, 0.3333, 0.5166], ["C", 0.5, 0.6667, 0.5166], ["C", 0.5, 0.1667, 0.5166], ["C", 0.6667, 0.5, 0.5166], ["C", 0.8333, 0.8333, 0.5166], ["C", 0.6667, 1.0, 0.5166], ["C", 0.8333, 0.3333, 0.5166], ["C", 0.0, 0.6667, 0.5166], ["C", 0.0, 0.1667, 0.5166], ["Si", 0.1667, 0.5, 0.4763], ["Si", 0.3333, 0.8333, 0.4763], ["Si", 0.1667, 1.0, 0.4763], ["Si", 0.3333, 0.3333, 0.4763], ["Si", 0.5, 0.6667, 0.4763], ["Si", 0.5, 0.1667, 0.4763], ["Si", 0.6667, 0.5, 0.4763], ["Si", 0.8333, 0.8333, 0.4763], ["Si", 0.6667, 1.0, 0.4763], ["Si", 0.8333, 0.3333, 0.4763], ["Si", 0.0, 0.6667, 0.4763], ["Si", 0.0, 0.1667, 0.4763], ["C", 0.1667, 0.6667, 0.4628], ["C", 0.3333, 0.0, 0.4628], ["C", 0.1667, 0.1667, 0.4628], ["C", 0.3333, 0.5, 0.4628], ["C", 0.5, 0.8333, 0.4628], ["C", 0.5, 0.3333, 0.4628], ["C", 0.6667, 0.6667, 0.4628], ["C", 0.8333, 0.0, 0.4628], ["C", 0.6667, 0.1667, 0.4628], ["C", 0.8333, 0.5, 0.4628], ["C", 0.0, 0.8333, 0.4628], ["C", 0.0, 0.3333, 0.4628], ["Si", 0.1667, 0.6667, 0.4226], ["Si", 0.3333, 0.0, 0.4226], ["Si", 0.1667, 0.1667, 0.4226], ["Si", 0.3333, 0.5, 0.4226], ["Si", 0.5, 0.8333, 0.4226], ["Si", 0.5, 0.3333, 0.4226], ["Si", 0.6667, 0.6667, 0.4226], ["Si", 0.8333, 0.0, 0.4226], ["Si", 0.6667, 0.1667, 0.4226], ["Si", 0.8333, 0.5, 0.4226], ["Si", 0.0, 0.8333, 0.4226], ["Si", 0.0, 0.3333, 0.4226], ["C", 1.0, 0.5, 0.4094], ["C", 0.1667, 0.8333, 0.4094], ["C", 0.0, 0.0, 0.4094], ["C", 0.1667, 0.3333, 0.4094], ["C", 0.3333, 0.6667, 0.4094], ["C", 0.3333, 0.1667, 0.4094], ["C", 0.5, 0.5, 0.4094], ["C", 0.6667, 0.8333, 0.4094], ["C", 0.5, 1.0, 0.4094], ["C", 0.6667, 0.3333, 0.4094], ["C", 0.8333, 0.6667, 0.4094], ["C", 0.8333, 0.1667, 0.4094], ["Si", 1.0, 0.5, 0.369], ["Si", 0.1667, 0.8333, 0.369], ["Si", 0.0, 0.0, 0.369], ["Si", 0.1667, 0.3333, 0.369], ["Si", 0.3333, 0.6667, 0.369], ["Si", 0.3333, 0.1667, 0.369], ["Si", 0.5, 0.5, 0.369], ["Si", 0.6667, 0.8333, 0.369], ["Si", 0.5, 1.0, 0.369], ["Si", 0.6667, 0.3333, 0.369], ["Si", 0.8333, 0.6667, 0.369], ["Si", 0.8333, 0.1667, 0.369], ["C", 0.1667, 0.6667, 0.3556], ["C", 0.3333, 0.0, 0.3556], ["C", 0.1667, 0.1667, 0.3556], ["C", 0.3333, 0.5, 0.3556], ["C", 0.5, 0.8333, 0.3556], ["C", 0.5, 0.3333, 0.3556], ["C", 0.6667, 0.6667, 0.3556], ["C", 0.8333, 0.0, 0.3556], ["C", 0.6667, 0.1667, 0.3556], ["C", 0.8333, 0.5, 0.3556], ["C", 0.0, 0.8333, 0.3556], ["C", 0.0, 0.3333, 0.3556], ["H", 0.1667, 0.6667, 0.3328], ["H", 0.3333, 0.0, 0.3328], ["H", 0.1667, 0.1667, 0.3328], ["H", 0.3333, 0.5, 0.3328], ["H", 0.5, 0.8333, 0.3328], ["H", 0.5, 0.3333, 0.3328], ["H", 0.6667, 0.6667, 0.3328], ["H", 0.8333, 0.0, 0.3328], ["H", 0.6667, 0.1667, 0.3328], ["H", 0.8333, 0.5, 0.3328], ["H", 0.0, 0.8333, 0.3328], ["H", 0.0, 0.3333, 0.3328], ["Si", 0.0009, 0.5067, 0.997], ["Si", 0.1738, 0.8423, 0.9997], ["Si", 0.0004, 0.0033, 0.0074], ["Si", 0.1722, 0.344, 0.9991], ["Si", 0.3325, 0.6708, 0.9998], ["Si", 0.334, 0.1691, 0.9991], ["Si", 0.5016, 0.5047, 0.0005], ["Si", 0.6677, 0.8331, 0.9998], ["Si", 0.5019, 0.0043, 0.9996], ["Si", 0.6691, 0.3371, 0.9991], ["Si", 0.829, 0.6678, 0.9992], ["Si", 0.8358, 0.1707, 0.9981], ["C", 0.1668, 0.6719, 0.0128], ["C", 0.3372, 0.0059, 0.0139], ["C", 0.168, 0.1719, 0.0127], ["C", 0.3359, 0.5056, 0.0141], ["C", 0.502, 0.8373, 0.0126], ["C", 0.5002, 0.3357, 0.0125], ["C", 0.6671, 0.669, 0.0142], ["C", 0.8331, 0.0027, 0.0134], ["C", 0.6692, 0.1698, 0.0125], ["C", 0.8342, 0.5041, 0.0126], ["C", 0.0009, 0.8351, 0.0126], ["C", 0.0017, 0.3381, 0.0119], ["Si", 0.1666, 0.6672, 0.0531], ["Si", 0.3348, 0.001, 0.0537], ["Si", 0.1676, 0.1684, 0.0541], ["Si", 0.3337, 0.5014, 0.0537], ["Si", 0.4999, 0.8337, 0.0532], ["Si", 0.5004, 0.3336, 0.0532], ["Si", 0.6662, 0.6664, 0.0538], ["Si", 0.8327, 0.0006, 0.0542], ["Si", 0.6672, 0.1676, 0.0531], ["Si", 0.8334, 0.5003, 0.0529], ["Si", 1.0, 0.8325, 0.054], ["Si", 0.0002, 0.335, 0.0526], ["C", 0.1667, 0.5, 0.0669], ["C", 0.3333, 0.8333, 0.0669], ["C", 0.1667, 1.0, 0.0669], ["C", 0.3333, 0.3333, 0.0669], ["C", 0.5, 0.6667, 0.0669], ["C", 0.5, 0.1667, 0.0669], ["C", 0.6667, 0.5, 0.0669], ["C", 0.8333, 0.8333, 0.0669], ["C", 0.6667, 1.0, 0.0669], ["C", 0.8333, 0.3333, 0.0669], ["C", 0.0, 0.6667, 0.0669], ["C", 0.0, 0.1667, 0.0669], ["Si", 0.1667, 0.5, 0.1072], ["Si", 0.3333, 0.8333, 0.1072], ["Si", 0.1667, 1.0, 0.1072], ["Si", 0.3333, 0.3333, 0.1072], ["Si", 0.5, 0.6667, 0.1072], ["Si", 0.5, 0.1667, 0.1072], ["Si", 0.6667, 0.5, 0.1072], ["Si", 0.8333, 0.8333, 0.1072], ["Si", 0.6667, 1.0, 0.1072], ["Si", 0.8333, 0.3333, 0.1072], ["Si", 0.0, 0.6667, 0.1072], ["Si", 0.0, 0.1667, 0.1072], ["C", 0.1667, 0.6667, 0.1206], ["C", 0.3333, 0.0, 0.1206], ["C", 0.1667, 0.1667, 0.1206], ["C", 0.3333, 0.5, 0.1206], ["C", 0.5, 0.8333, 0.1206], ["C", 0.5, 0.3333, 0.1206], ["C", 0.6667, 0.6667, 0.1206], ["C", 0.8333, 0.0, 0.1206], ["C", 0.6667, 0.1667, 0.1206], ["C", 0.8333, 0.5, 0.1206], ["C", 0.0, 0.8333, 0.1206], ["C", 0.0, 0.3333, 0.1206], ["Si", 0.1667, 0.6667, 0.1608], ["Si", 0.3333, 0.0, 0.1608], ["Si", 0.1667, 0.1667, 0.1608], ["Si", 0.3333, 0.5, 0.1608], ["Si", 0.5, 0.8333, 0.1608], ["Si", 0.5, 0.3333, 0.1608], ["Si", 0.6667, 0.6667, 0.1608], ["Si", 0.8333, 0.0, 0.1608], ["Si", 0.6667, 0.1667, 0.1608], ["Si", 0.8333, 0.5, 0.1608], ["Si", 0.0, 0.8333, 0.1608], ["Si", 0.0, 0.3333, 0.1608], ["C", 1.0, 0.5, 0.1741], ["C", 0.1667, 0.8333, 0.1741], ["C", 0.0, 0.0, 0.1741], ["C", 0.1667, 0.3333, 0.1741], ["C", 0.3333, 0.6667, 0.1741], ["C", 0.3333, 0.1667, 0.1741], ["C", 0.5, 0.5, 0.1741], ["C", 0.6667, 0.8333, 0.1741], ["C", 0.5, 1.0, 0.1741], ["C", 0.6667, 0.3333, 0.1741], ["C", 0.8333, 0.6667, 0.1741], ["C", 0.8333, 0.1667, 0.1741], ["Si", 1.0, 0.5, 0.2144], ["Si", 0.1667, 0.8333, 0.2144], ["Si", 0.0, 0.0, 0.2144], ["Si", 0.1667, 0.3333, 0.2144], ["Si", 0.3333, 0.6667, 0.2144], ["Si", 0.3333, 0.1667, 0.2144], ["Si", 0.5, 0.5, 0.2144], ["Si", 0.6667, 0.8333, 0.2144], ["Si", 0.5, 1.0, 0.2144], ["Si", 0.6667, 0.3333, 0.2144], ["Si", 0.8333, 0.6667, 0.2144], ["Si", 0.8333, 0.1667, 0.2144], ["C", 0.1667, 0.6667, 0.2279], ["C", 0.3333, 0.0, 0.2279], ["C", 0.1667, 0.1667, 0.2279], ["C", 0.3333, 0.5, 0.2279], ["C", 0.5, 0.8333, 0.2279], ["C", 0.5, 0.3333, 0.2279], ["C", 0.6667, 0.6667, 0.2279], ["C", 0.8333, 0.0, 0.2279], ["C", 0.6667, 0.1667, 0.2279], ["C", 0.8333, 0.5, 0.2279], ["C", 0.0, 0.8333, 0.2279], ["C", 0.0, 0.3333, 0.2279], ["H", 0.1667, 0.6667, 0.2507], ["H", 0.3333, 0.0, 0.2507], ["H", 0.1667, 0.1667, 0.2507], ["H", 0.3333, 0.5, 0.2507], ["H", 0.5, 0.8333, 0.2507], ["H", 0.5, 0.3333, 0.2507], ["H", 0.6667, 0.6667, 0.2507], ["H", 0.8333, 0.0, 0.2507], ["H", 0.6667, 0.1667, 0.2507], ["H", 0.8333, 0.5, 0.2507], ["H", 0.0, 0.8333, 0.2507], ["H", 0.0, 0.3333, 0.2507], ["Ti", 0.1953, 0.5071, 0.7247], ["O", 0.2231, 0.5602, 0.689], ["Ti", 0.434, 0.5415, 0.8315], ["O", 0.5197, 0.6973, 0.9224], ["O", 0.4065, 0.25, 0.7658], ["O", 0.945, 0.8521, 0.7391], ["Ba", 0.8856, 0.5451, 0.7536], ["O", 0.5413, 0.7388, 0.8328], ["O", 0.5033, 0.5198, 0.6168], ["O", 0.1075, 0.8011, 0.7003], ["Ti", 0.708, 0.8739, 0.7026], ["Ti", 0.5446, 0.9359, 0.8199], ["O", 0.5385, 0.4852, 0.8509], ["O", 0.8323, 0.1549, 0.964], ["Ba", 0.0139, 0.7199, 0.9264], ["Ba", 0.5875, 0.7337, 0.771], ["O", 0.0048, 0.4111, 0.7313], ["O", 0.6508, 0.5212, 0.9175], ["O", 0.392, 0.9808, 0.7507], ["Ti", 0.6881, 0.6969, 0.9369], ["O", 0.7797, 0.3531, 0.9013], ["Ti", 0.0684, 0.3348, 0.8417], ["O", 0.671, 0.3368, 0.9644], ["Ba", 0.9926, 0.2027, 0.6586], ["O", 0.3763, 0.7865, 0.8001], ["O", 0.8544, 0.8133, 0.7963], ["Ba", 0.8892, 0.1541, 0.7594], ["O", 0.3219, 0.158, 0.9647], ["O", 0.8589, 0.7574, 0.6734], ["O", 0.0004, 0.5151, 0.963], ["Ti", 0.2567, 0.2638, 0.7961], ["O", 0.5443, 0.5593, 0.6667], ["O", 0.3268, 0.6644, 0.965], ["O", 0.2766, 0.4599, 0.9126], ["O", 0.5159, 0.1444, 0.6689], ["O", 0.2733, 0.682, 0.745], ["O", 0.6652, 0.6899, 0.7187], ["Ti", 0.2879, 0.8192, 0.7711], ["O", 0.1151, 0.0956, 0.7756], ["O", 0.9998, 0.4836, 0.6192], ["Ti", 0.9146, 0.4843, 0.8738], ["O", 0.9199, 0.3812, 0.8424], ["O", 0.1424, 0.8467, 0.6201], ["O", 0.5804, 0.8279, 0.6712], ["O", 0.6381, 0.2011, 0.7308], ["O", 0.9781, 0.9923, 0.6161], ["Ti", 0.3548, 0.0257, 0.9429], ["O", 0.8798, 0.6209, 0.8647], ["O", 0.7818, 0.2647, 0.6709], ["O", 0.56, 0.9942, 0.856], ["O", 0.3638, 0.6749, 0.6203], ["Ti", 0.044, 0.9237, 0.703], ["O", 0.6952, 0.3244, 0.7824], ["Ba", 0.615, 0.2842, 0.8374], ["Ti", 0.6455, 0.2769, 0.6976], ["O", 0.6631, 0.8192, 0.6172], ["O", 0.1995, 0.3633, 0.9651], ["O", 0.183, 0.314, 0.6188], ["Ba", 0.3491, 0.728, 0.882], ["O", 0.8951, 0.0135, 0.6999], ["Ti", 0.3422, 0.2632, 0.7294], ["Ba", 0.3797, 0.2848, 0.6499], ["O", 0.0947, 0.2896, 0.8054], ["Ba", 0.0101, 0.3343, 0.9271], ["Ti", 0.0122, 0.897, 0.7752], ["Ti", 0.6533, 0.1748, 0.6397], ["O", 0.2689, 0.3824, 0.732], ["O", 0.3986, 0.4727, 0.7948], ["O", 0.4864, 0.0736, 0.8032], ["O", 0.636, 0.9267, 0.7298], ["Ba", 0.7926, 0.7917, 0.8534], ["O", 0.8197, 0.6773, 0.9649], ["O", 0.7706, 0.4826, 0.6995], ["O", 0.4924, 0.0027, 0.964], ["O", 0.0389, 0.2083, 0.8682], ["O", 0.6469, 0.3168, 0.6186], ["O", 0.4933, 0.3344, 0.704], ["O", 0.2102, 0.0947, 0.7147], ["Ti", 0.6949, 0.6009, 0.6893], ["O", 0.0808, 0.5638, 0.8922], ["O", 0.6997, 0.9955, 0.7983], ["O", 0.2849, 0.9163, 0.9126], ["Ba", 0.0028, 0.5646, 0.6671], ["O", 0.1052, 0.7876, 0.7796], ["Ti", 0.5316, 0.1717, 0.7696], ["Ti", 0.3673, 0.5411, 0.9444], ["Ba", 0.6681, 0.9899, 0.9251], ["O", 0.6797, 0.8323, 0.9657], ["O", 0.1886, 0.8689, 0.9656], ["Ba", 0.3104, 0.2767, 0.8835], ["O", 0.2589, 0.4847, 0.8499], ["O", 0.5057, 0.516, 0.9654], ["O", 0.8043, 0.1576, 0.6185], ["O", 0.812, 0.8292, 0.9136], ["O", 0.5097, 0.0137, 0.6186], ["O", 0.8498, 0.6858, 0.6184], ["O", 0.0985, 0.0059, 0.664], ["Ba", 0.3828, 0.8833, 0.6988], ["Ti", 0.6448, 0.3568, 0.9267], ["O", 0.477, 0.1968, 0.9174], ["Ti", 0.5226, 0.69, 0.6406], ["Ti", 0.9915, 0.8605, 0.6389], ["O", 0.3058, 0.2209, 0.8275]]}, "structure_after_r2scan": {"lattice_angstrom": [[9.228, 5.328, 0.0], [-9.228, 5.328, 0.0], [0.0, 0.0, 46.966]], "sites_fractional": [["Si", 0.9998, 0.4959, 0.5856], ["Si", 0.1609, 0.8309, 0.5847], ["Si", 0.9947, 0.9956, 0.582], ["Si", 0.1679, 0.3318, 0.5859], ["Si", 0.3373, 0.667, 0.5862], ["Si", 0.3311, 0.1645, 0.5755], ["Si", 0.4993, 0.5056, 0.5833], ["Si", 0.6677, 0.8319, 0.5829], ["Si", 0.503, 0.0002, 0.584], ["Si", 0.6671, 0.3326, 0.5836], ["Si", 0.8343, 0.667, 0.5841], ["Si", 0.8301, 0.1662, 0.584], ["C", 0.1686, 0.6673, 0.5724], ["C", 0.3326, 0.9969, 0.5711], ["C", 0.1641, 0.1641, 0.5698], ["C", 0.3309, 0.4997, 0.5706], ["C", 0.5003, 0.8333, 0.5707], ["C", 0.4993, 0.3347, 0.5709], ["C", 0.6681, 0.6664, 0.5696], ["C", 0.8314, 0.0005, 0.5699], ["C", 0.6653, 0.1671, 0.5696], ["C", 0.8328, 0.499, 0.571], ["C", 0.9993, 0.8323, 0.5692], ["C", 0.0005, 0.3302, 0.5711], ["Si", 0.167, 0.6663, 0.5312], ["Si", 0.3329, 0.9984, 0.5294], ["Si", 0.1654, 0.1664, 0.5291], ["Si", 0.3322, 0.5007, 0.5306], ["Si", 0.5, 0.833, 0.5304], ["Si", 0.5005, 0.3344, 0.5293], ["Si", 0.6671, 0.6669, 0.5299], ["Si", 0.8324, 0.9999, 0.5299], ["Si", 0.6673, 0.1669, 0.5299], ["Si", 0.8336, 0.4996, 0.5306], ["Si", 0.9993, 0.8322, 0.5297], ["Si", 0.0003, 0.333, 0.5308], ["C", 0.1667, 0.5, 0.5166], ["C", 0.3333, 0.8333, 0.5166], ["C", 0.1667, 1.0, 0.5166], ["C", 0.3333, 0.3333, 0.5166], ["C", 0.5, 0.6667, 0.5166], ["C", 0.5, 0.1667, 0.5166], ["C", 0.6667, 0.5, 0.5166], ["C", 0.8333, 0.8333, 0.5166], ["C", 0.6667, 1.0, 0.5166], ["C", 0.8333, 0.3333, 0.5166], ["C", 0.0, 0.6667, 0.5166], ["C", 0.0, 0.1667, 0.5166], ["Si", 0.1667, 0.5, 0.4763], ["Si", 0.3333, 0.8333, 0.4763], ["Si", 0.1667, 1.0, 0.4763], ["Si", 0.3333, 0.3333, 0.4763], ["Si", 0.5, 0.6667, 0.4763], ["Si", 0.5, 0.1667, 0.4763], ["Si", 0.6667, 0.5, 0.4763], ["Si", 0.8333, 0.8333, 0.4763], ["Si", 0.6667, 1.0, 0.4763], ["Si", 0.8333, 0.3333, 0.4763], ["Si", 0.0, 0.6667, 0.4763], ["Si", 0.0, 0.1667, 0.4763], ["C", 0.1667, 0.6667, 0.4628], ["C", 0.3333, 0.0, 0.4628], ["C", 0.1667, 0.1667, 0.4628], ["C", 0.3333, 0.5, 0.4628], ["C", 0.5, 0.8333, 0.4628], ["C", 0.5, 0.3333, 0.4628], ["C", 0.6667, 0.6667, 0.4628], ["C", 0.8333, 0.0, 0.4628], ["C", 0.6667, 0.1667, 0.4628], ["C", 0.8333, 0.5, 0.4628], ["C", 0.0, 0.8333, 0.4628], ["C", 0.0, 0.3333, 0.4628], ["Si", 0.1667, 0.6667, 0.4226], ["Si", 0.3333, 0.0, 0.4226], ["Si", 0.1667, 0.1667, 0.4226], ["Si", 0.3333, 0.5, 0.4226], ["Si", 0.5, 0.8333, 0.4226], ["Si", 0.5, 0.3333, 0.4226], ["Si", 0.6667, 0.6667, 0.4226], ["Si", 0.8333, 0.0, 0.4226], ["Si", 0.6667, 0.1667, 0.4226], ["Si", 0.8333, 0.5, 0.4226], ["Si", 0.0, 0.8333, 0.4226], ["Si", 0.0, 0.3333, 0.4226], ["C", 1.0, 0.5, 0.4094], ["C", 0.1667, 0.8333, 0.4094], ["C", 0.0, 0.0, 0.4094], ["C", 0.1667, 0.3333, 0.4094], ["C", 0.3333, 0.6667, 0.4094], ["C", 0.3333, 0.1667, 0.4094], ["C", 0.5, 0.5, 0.4094], ["C", 0.6667, 0.8333, 0.4094], ["C", 0.5, 1.0, 0.4094], ["C", 0.6667, 0.3333, 0.4094], ["C", 0.8333, 0.6667, 0.4094], ["C", 0.8333, 0.1667, 0.4094], ["Si", 1.0, 0.5, 0.369], ["Si", 0.1667, 0.8333, 0.369], ["Si", 0.0, 0.0, 0.369], ["Si", 0.1667, 0.3333, 0.369], ["Si", 0.3333, 0.6667, 0.369], ["Si", 0.3333, 0.1667, 0.369], ["Si", 0.5, 0.5, 0.369], ["Si", 0.6667, 0.8333, 0.369], ["Si", 0.5, 1.0, 0.369], ["Si", 0.6667, 0.3333, 0.369], ["Si", 0.8333, 0.6667, 0.369], ["Si", 0.8333, 0.1667, 0.369], ["C", 0.1667, 0.6667, 0.3556], ["C", 0.3333, 0.0, 0.3556], ["C", 0.1667, 0.1667, 0.3556], ["C", 0.3333, 0.5, 0.3556], ["C", 0.5, 0.8333, 0.3556], ["C", 0.5, 0.3333, 0.3556], ["C", 0.6667, 0.6667, 0.3556], ["C", 0.8333, 0.0, 0.3556], ["C", 0.6667, 0.1667, 0.3556], ["C", 0.8333, 0.5, 0.3556], ["C", 0.0, 0.8333, 0.3556], ["C", 0.0, 0.3333, 0.3556], ["H", 0.1667, 0.6667, 0.3328], ["H", 0.3333, 0.0, 0.3328], ["H", 0.1667, 0.1667, 0.3328], ["H", 0.3333, 0.5, 0.3328], ["H", 0.5, 0.8333, 0.3328], ["H", 0.5, 0.3333, 0.3328], ["H", 0.6667, 0.6667, 0.3328], ["H", 0.8333, 0.0, 0.3328], ["H", 0.6667, 0.1667, 0.3328], ["H", 0.8333, 0.5, 0.3328], ["H", 0.0, 0.8333, 0.3328], ["H", 0.0, 0.3333, 0.3328], ["Si", 0.0001, 0.5045, 0.9973], ["Si", 0.1726, 0.8392, 0.0], ["Si", 0.9998, 0.0014, 0.0073], ["Si", 0.1707, 0.3406, 0.9998], ["Si", 0.3321, 0.6675, 0.9996], ["Si", 0.3332, 0.1672, 0.9993], ["Si", 0.5018, 0.5023, 0.0009], ["Si", 0.6672, 0.8312, 0.9998], ["Si", 0.5009, 0.0014, 0.9994], ["Si", 0.6693, 0.3352, 0.999], ["Si", 0.8294, 0.6669, 0.9994], ["Si", 0.8346, 0.1675, 0.998], ["C", 0.1669, 0.6696, 0.0127], ["C", 0.3365, 0.0039, 0.0139], ["C", 0.1676, 0.1697, 0.013], ["C", 0.3357, 0.5033, 0.0142], ["C", 0.5011, 0.8349, 0.0125], ["C", 0.5003, 0.3336, 0.0125], ["C", 0.6669, 0.6674, 0.0143], ["C", 0.8326, 0.0006, 0.0135], ["C", 0.6683, 0.1677, 0.0124], ["C", 0.8337, 0.5025, 0.0126], ["C", 0.0009, 0.8337, 0.0129], ["C", 0.0006, 0.3359, 0.012], ["Si", 0.1667, 0.6668, 0.053], ["Si", 0.3347, 0.0007, 0.0536], ["Si", 0.1672, 0.1677, 0.0541], ["Si", 0.3336, 0.5011, 0.0537], ["Si", 0.4997, 0.8332, 0.053], ["Si", 0.5004, 0.333, 0.0531], ["Si", 0.6661, 0.6661, 0.0538], ["Si", 0.8326, 0.0002, 0.0542], ["Si", 0.667, 0.1672, 0.0529], ["Si", 0.8331, 0.5, 0.0528], ["Si", 0.9999, 0.8324, 0.0541], ["Si", 0.9998, 0.3344, 0.0526], ["C", 0.1667, 0.5, 0.0669], ["C", 0.3333, 0.8333, 0.0669], ["C", 0.1667, 1.0, 0.0669], ["C", 0.3333, 0.3333, 0.0669], ["C", 0.5, 0.6667, 0.0669], ["C", 0.5, 0.1667, 0.0669], ["C", 0.6667, 0.5, 0.0669], ["C", 0.8333, 0.8333, 0.0669], ["C", 0.6667, 1.0, 0.0669], ["C", 0.8333, 0.3333, 0.0669], ["C", 0.0, 0.6667, 0.0669], ["C", 0.0, 0.1667, 0.0669], ["Si", 0.1667, 0.5, 0.1072], ["Si", 0.3333, 0.8333, 0.1072], ["Si", 0.1667, 1.0, 0.1072], ["Si", 0.3333, 0.3333, 0.1072], ["Si", 0.5, 0.6667, 0.1072], ["Si", 0.5, 0.1667, 0.1072], ["Si", 0.6667, 0.5, 0.1072], ["Si", 0.8333, 0.8333, 0.1072], ["Si", 0.6667, 1.0, 0.1072], ["Si", 0.8333, 0.3333, 0.1072], ["Si", 0.0, 0.6667, 0.1072], ["Si", 0.0, 0.1667, 0.1072], ["C", 0.1667, 0.6667, 0.1206], ["C", 0.3333, 0.0, 0.1206], ["C", 0.1667, 0.1667, 0.1206], ["C", 0.3333, 0.5, 0.1206], ["C", 0.5, 0.8333, 0.1206], ["C", 0.5, 0.3333, 0.1206], ["C", 0.6667, 0.6667, 0.1206], ["C", 0.8333, 0.0, 0.1206], ["C", 0.6667, 0.1667, 0.1206], ["C", 0.8333, 0.5, 0.1206], ["C", 0.0, 0.8333, 0.1206], ["C", 0.0, 0.3333, 0.1206], ["Si", 0.1667, 0.6667, 0.1608], ["Si", 0.3333, 0.0, 0.1608], ["Si", 0.1667, 0.1667, 0.1608], ["Si", 0.3333, 0.5, 0.1608], ["Si", 0.5, 0.8333, 0.1608], ["Si", 0.5, 0.3333, 0.1608], ["Si", 0.6667, 0.6667, 0.1608], ["Si", 0.8333, 0.0, 0.1608], ["Si", 0.6667, 0.1667, 0.1608], ["Si", 0.8333, 0.5, 0.1608], ["Si", 0.0, 0.8333, 0.1608], ["Si", 0.0, 0.3333, 0.1608], ["C", 1.0, 0.5, 0.1741], ["C", 0.1667, 0.8333, 0.1741], ["C", 0.0, 0.0, 0.1741], ["C", 0.1667, 0.3333, 0.1741], ["C", 0.3333, 0.6667, 0.1741], ["C", 0.3333, 0.1667, 0.1741], ["C", 0.5, 0.5, 0.1741], ["C", 0.6667, 0.8333, 0.1741], ["C", 0.5, 1.0, 0.1741], ["C", 0.6667, 0.3333, 0.1741], ["C", 0.8333, 0.6667, 0.1741], ["C", 0.8333, 0.1667, 0.1741], ["Si", 1.0, 0.5, 0.2144], ["Si", 0.1667, 0.8333, 0.2144], ["Si", 0.0, 0.0, 0.2144], ["Si", 0.1667, 0.3333, 0.2144], ["Si", 0.3333, 0.6667, 0.2144], ["Si", 0.3333, 0.1667, 0.2144], ["Si", 0.5, 0.5, 0.2144], ["Si", 0.6667, 0.8333, 0.2144], ["Si", 0.5, 1.0, 0.2144], ["Si", 0.6667, 0.3333, 0.2144], ["Si", 0.8333, 0.6667, 0.2144], ["Si", 0.8333, 0.1667, 0.2144], ["C", 0.1667, 0.6667, 0.2279], ["C", 0.3333, 0.0, 0.2279], ["C", 0.1667, 0.1667, 0.2279], ["C", 0.3333, 0.5, 0.2279], ["C", 0.5, 0.8333, 0.2279], ["C", 0.5, 0.3333, 0.2279], ["C", 0.6667, 0.6667, 0.2279], ["C", 0.8333, 0.0, 0.2279], ["C", 0.6667, 0.1667, 0.2279], ["C", 0.8333, 0.5, 0.2279], ["C", 0.0, 0.8333, 0.2279], ["C", 0.0, 0.3333, 0.2279], ["H", 0.1667, 0.6667, 0.2507], ["H", 0.3333, 0.0, 0.2507], ["H", 0.1667, 0.1667, 0.2507], ["H", 0.3333, 0.5, 0.2507], ["H", 0.5, 0.8333, 0.2507], ["H", 0.5, 0.3333, 0.2507], ["H", 0.6667, 0.6667, 0.2507], ["H", 0.8333, 0.0, 0.2507], ["H", 0.6667, 0.1667, 0.2507], ["H", 0.8333, 0.5, 0.2507], ["H", 0.0, 0.8333, 0.2507], ["H", 0.0, 0.3333, 0.2507], ["Ti", 0.184, 0.4492, 0.7269], ["O", 0.1885, 0.4674, 0.6897], ["Ti", 0.4343, 0.4834, 0.8357], ["O", 0.5154, 0.6846, 0.9227], ["O", 0.404, 0.1986, 0.7688], ["O", 0.9741, 0.8019, 0.7361], ["Ba", 0.8626, 0.4906, 0.7575], ["O", 0.5438, 0.6822, 0.8371], ["O", 0.504, 0.5185, 0.6175], ["O", 0.1369, 0.7922, 0.6913], ["Ti", 0.7129, 0.8578, 0.706], ["Ti", 0.5479, 0.8841, 0.822], ["O", 0.5109, 0.4029, 0.8566], ["O", 0.8308, 0.1494, 0.964], ["Ba", 0.011, 0.7153, 0.9258], ["Ba", 0.58, 0.6749, 0.7724], ["O", 0.0014, 0.3716, 0.7384], ["O", 0.6606, 0.5192, 0.9187], ["O", 0.3852, 0.9244, 0.7549], ["Ti", 0.688, 0.6929, 0.9371], ["O", 0.7836, 0.3485, 0.8995], ["Ti", 0.0602, 0.293, 0.8424], ["O", 0.6736, 0.3342, 0.9642], ["Ba", 0.9831, 0.1776, 0.6593], ["O", 0.3848, 0.7316, 0.8006], ["O", 0.8493, 0.7438, 0.7905], ["Ba", 0.8976, 0.1093, 0.7631], ["O", 0.3198, 0.1562, 0.9647], ["O", 0.8773, 0.7448, 0.6739], ["O", 0.9995, 0.5122, 0.9632], ["Ti", 0.2489, 0.2055, 0.7989], ["O", 0.5639, 0.5588, 0.6671], ["O", 0.3264, 0.6562, 0.9648], ["O", 0.2754, 0.4391, 0.913], ["O", 0.5094, 0.1465, 0.6681], ["O", 0.2906, 0.6348, 0.7432], ["O", 0.679, 0.6757, 0.72], ["Ti", 0.2865, 0.7529, 0.7717], ["O", 0.1088, 0.0341, 0.7784], ["O", 0.9977, 0.4846, 0.619], ["Ti", 0.9198, 0.481, 0.8719], ["O", 0.9273, 0.3609, 0.8434], ["O", 0.1495, 0.8449, 0.6195], ["O", 0.5872, 0.8171, 0.6736], ["O", 0.6033, 0.1608, 0.7296], ["O", 0.9841, 0.9884, 0.6167], ["Ti", 0.3473, 0.0205, 0.9438], ["O", 0.8879, 0.6202, 0.8627], ["O", 0.771, 0.239, 0.6723], ["O", 0.5637, 0.9429, 0.8584], ["O", 0.3693, 0.6744, 0.6211], ["Ti", 0.0604, 0.8982, 0.701], ["O", 0.6945, 0.2623, 0.7839], ["Ba", 0.6051, 0.2212, 0.8428], ["Ti", 0.6358, 0.2602, 0.6977], ["O", 0.667, 0.8212, 0.6178], ["O", 0.1964, 0.3557, 0.9657], ["O", 0.1777, 0.3107, 0.6195], ["Ba", 0.3485, 0.6806, 0.8808], ["O", 0.9024, 0.9895, 0.705], ["Ti", 0.3471, 0.2262, 0.7324], ["Ba", 0.3741, 0.291, 0.6524], ["O", 0.0886, 0.2383, 0.807], ["Ba", 0.0075, 0.333, 0.9284], ["Ti", 0.019, 0.838, 0.7733], ["Ti", 0.6504, 0.1703, 0.6393], ["O", 0.2477, 0.3202, 0.7386], ["O", 0.4015, 0.4126, 0.7994], ["O", 0.4957, 0.0196, 0.8059], ["O", 0.6444, 0.9036, 0.7351], ["Ba", 0.8216, 0.8178, 0.8504], ["O", 0.8233, 0.6797, 0.9651], ["O", 0.7725, 0.4628, 0.7006], ["O", 0.4894, 0.9973, 0.9639], ["O", 0.0134, 0.1563, 0.8677], ["O", 0.6497, 0.3172, 0.6189], ["O", 0.492, 0.326, 0.7067], ["O", 0.2327, 0.0579, 0.7156], ["Ti", 0.712, 0.5934, 0.6896], ["O", 0.0804, 0.5575, 0.8924], ["O", 0.7134, 0.9342, 0.8049], ["O", 0.2673, 0.9299, 0.912], ["Ba", 0.0113, 0.5412, 0.6679], ["O", 0.1045, 0.7213, 0.7804], ["Ti", 0.5262, 0.1181, 0.7715], ["Ti", 0.3639, 0.5268, 0.9451], ["Ba", 0.6615, 0.9797, 0.9248], ["O", 0.6784, 0.8289, 0.9656], ["O", 0.1861, 0.8632, 0.9657], ["Ba", 0.2831, 0.2204, 0.8873], ["O", 0.2524, 0.43, 0.8517], ["O", 0.5065, 0.5106, 0.9658], ["O", 0.8047, 0.1574, 0.6187], ["O", 0.8102, 0.8237, 0.9132], ["O", 0.5081, 0.0108, 0.6187], ["O", 0.8513, 0.6866, 0.6184], ["O", 0.098, 0.0017, 0.6647], ["Ba", 0.4032, 0.888, 0.7012], ["Ti", 0.652, 0.3527, 0.9261], ["O", 0.4853, 0.1909, 0.9176], ["Ti", 0.5305, 0.6879, 0.6408], ["Ti", 0.0002, 0.8532, 0.6386], ["O", 0.2821, 0.1486, 0.8303]]}, "definitions": "The barrier for holes is the channel's valence edge less the insulator's, and that for electrons is the insulator's conduction edge less the channel's. By our own rule, the glass's valence edge passes over one filled level for every 20 anions, which in oxides usually puts it 0.2 to 0.7 eV under the highest, and with nitrogen can put it further. Its conduction edge passes over up to as many empty levels that are spread over fewer than ten atoms.", "run_times": ["r²SCAN and HSE06 on the channel's crystal (8 atoms): 8 s on 16 vCPUs (Intel Xeon).", "melt, quench and vibrations of the glass with PET-MAD, 6 runs (99 atoms): 2,505 to 2,643 s each on 4 vCPUs (AMD EPYC).", "r²SCAN relaxation of the glass in the DFT code, 6 runs (99 atoms): 275 to 1,051 s each on 16 vCPUs (Intel Xeon).", "levels of the glass in the DFT code, once with HSE06 and twice with dielectric-dependent PBE0, 6 runs (99 atoms): 404 to 877 s each on 16 vCPUs (Intel Xeon).", "melt and quench of the insulator on the channel with PET-MAD, 10 runs (271 atoms): 1,144 to 1,421 s each on 16 vCPUs (AMD EPYC).", "r²SCAN relaxation of the stack in the DFT code, 10 runs (367 atoms): 264 to 917 s each on 16 vCPUs (Intel Xeon)."]}